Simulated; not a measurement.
{"material": "amorphous SiO₂/largely crystalline HfO₂ with an oxide layer of Hg, at 10.9×10¹⁴ cations/cm²", "family": "thinner and thicker dipole layers between amorphous silica and largely crystalline hafnia", "design": {"dopant": "Hg", "codopant": null, "share": 50, "cations": 12}, "added_cations_1e14_per_cm2": {"Hg": 10.88}, "method": "Learned potentials made this structure. NEP89 quenched the two films, and PET-MAD relaxed them, and then, with every mass set to 25 u, melted the middle of the stack at 5000 K, held it at 3200 K for 4.5 ps, cooled it to 1400 K in 9 ps and then to 100 K, and relaxed it. r²SCAN at 500 eV (PAW, Γ point, dipole correction) then relaxed it for up to 12 steps, towards 0.12 eV/Å. Atoms tagged 0 stayed where the potentials put them, and those tagged 2 moved as one body. The undoped stacks' and crystalline oxides' values were calculated beforehand in the DFT code, with the same PAW files. A threshold shift is the vacuum step of a blank, which is the same stack with a layer of HfO₂, less this stack's. The blank's layer has as many cations as this one. What HSE06 adds to the blank is taken from a blank with eight. No cell was tested for whether bonds still join the silica to the hafnia.", "check_against_measurements": "At this dose the method failed its check. With La, Al and Y, mean shifts from the blank were 0.37 V off, where predicting no shift gives 0.29, though the three came out in the measured order. From the stack with no layer, which wasn't the check's zero, they were 0.20 V off. The measured values were interpolated or scaled from other doses, and the other elements and quantities are unchecked at this one. No measured shift was compared for Hg.", "limits": "There is no silicon channel, gate metal or fixed charge, and the layer was put at the interface by hand. The potentials have no explicit long-range electrostatics. PET-MAD's energies favour large dipoles more than r²SCAN's do, so it probably exaggerates differences between layers. The slab's free faces can set its gap. The melt's height is fixed by an assumed volume for each oxide, which the added thickness mostly repeats.", "note": "This is one small glass. Its step scatters from glass to glass by 0.6 to 1.2 V, depending on the layer, so only the mean of many is a prediction. A state's shares are as the DFT code divides it among the atoms, and another division would give other shares.", "zero_of_the_shifts": "The blank only adds HfO₂ to HfO₂, which should shift nothing, yet its vacuum step lies 0.41 ± 0.05 V from that of the stack with no layer, for an unknown cause. So the zero of these shifts is unsure by about that much, and those from the blank were mostly more negative than the measured ones.", "r2SCAN": {"vacuum_step_hafnia_less_silica_eV": -1.218, "slab_gap_eV": 1.806, "highest_filled_state_shares": {"Si": 0.0, "O": 0.81, "Hf": 0.03, "Hg": 0.16}, "lowest_empty_state_shares": {"Si": 0.02, "O": 0.51, "Hf": 0.02, "Hg": 0.46}, "threshold_shift_V": -1.343, "largest_force_left_eV_per_angstrom": 0.091, "dopants": {"Hg": {"effective_coordination_number": 3.22, "oxygen_bond_angstrom": 2.202, "share_of_its_oxygens_on_Si": 0.56, "share_of_its_oxygens_on_Hf": 0.47}}, "Si_O_Si_bridges": 42, "oxygens_on_one_Si": 12, "O_O_bonds": 1}, "structure_from_the_learned_potentials": {"cell_angstrom": [10.5, 10.5, 30.0], "elements": "Si O O O O O Si Si Si O O Si O O O O Si O Si O O Si Si O O O Si O O Si O O Si Si O Si O Si O O Si Si Si O O O O O Si O O O O O O O O O Si O O O Si O Si O Si O O O Si O Hf Hf Hf O O O O O O O O O O O O Hf Hf Hf O O Hf Hf Hf O Hf Hf O Hf Hf O O O O O Hf O O O Hf Hf O Hf O O O Hf O Hf O O O O O O O O Hf O O O O O O Hf Hf Hf O Hf O O O O Hg O Hg Hg O Hg O O O Hg Hg Hg O O O Hg O O Hg O Hg O Hg Hg", "tags": "111000101110100101011000000101000111100011001001010100101011011010010101222211222112211111121122212121211122111121112212211112222212212122211122111111111111111111111111", "positions_angstrom": [[9.575, 8.427, 13.485], [8.971, 5.38, 9.795], [4.31, 10.134, 9.648], [1.648, 9.165, 5.548], [3.771, 7.743, 5.17], [7.476, 1.032, 5.811], [3.624, 2.863, 13.395], [8.667, 5.42, 8.224], [6.861, 9.164, 14.203], [3.498, 9.567, 14.773], [6.365, 3.52, 10.828], [5.131, 8.196, 5.957], [0.633, 1.066, 12.47], [7.151, 5.95, 8.104], [3.136, 3.356, 7.113], [7.482, 9.548, 15.632], [9.757, 3.975, 6.202], [10.013, 8.85, 15.03], [4.71, 3.02, 7.085], [3.958, 2.346, 10.711], [2.082, 4.024, 9.512], [0.182, 9.459, 6.164], [2.316, 7.725, 5.866], [6.136, 0.165, 7.833], [9.752, 8.157, 5.827], [8.655, 4.036, 7.39], [6.038, 0.501, 6.274], [1.955, 9.791, 10.787], [9.465, 2.635, 5.397], [3.064, 3.717, 10.799], [4.958, 1.707, 6.147], [1.26, 6.576, 5.447], [10.224, 6.617, 6.012], [3.438, 9.204, 10.622], [5.035, 3.649, 13.054], [5.486, 2.355, 10.113], [0.655, 2.033, 14.924], [5.891, 5.716, 7.115], [1.317, 1.88, 8.415], [0.708, 3.971, 6.919], [5.918, 10.199, 9.356], [5.518, 4.55, 11.773], [0.189, 0.71, 8.574], [9.818, 6.382, 7.583], [8.832, 1.246, 13.791], [0.458, 9.828, 7.74], [9.933, 0.17, 5.448], [6.33, 1.006, 10.259], [9.016, 1.282, 6.164], [2.487, 3.494, 12.339], [6.062, 6.858, 5.941], [10.296, 0.366, 10.107], [9.345, 1.273, 7.785], [4.539, 5.926, 8.007], [3.536, 7.732, 9.859], [2.402, 7.455, 7.477], [10.489, 9.056, 12.286], [9.585, 5.311, 5.274], [0.566, 10.314, 11.439], [4.148, 4.946, 10.944], [4.741, 8.423, 7.528], [4.045, 9.225, 12.141], [10.283, 1.975, 13.535], [5.104, 2.772, 8.63], [4.204, 10.206, 13.461], [5.697, 9.625, 5.451], [1.774, 3.389, 7.984], [2.016, 7.238, 16.865], [5.662, 4.224, 6.516], [6.45, 5.783, 12.186], [3.788, 7.325, 8.283], [6.779, 8.916, 9.752], [4.289, 4.588, 24.39], [7.789, 9.841, 24.408], [6.038, 1.924, 23.293], [7.789, 0.809, 23.016], [2.519, 7.345, 21.286], [6.057, 2.223, 21.087], [6.04, 8.547, 24.777], [4.29, 3.336, 22.805], [7.792, 8.59, 22.823], [2.401, 4.592, 20.221], [8.073, 8.986, 13.144], [6.036, 5.736, 24.823], [6.035, 0.49, 24.829], [7.858, 2.196, 19.065], [0.764, 1.781, 19.245], [2.52, 5.988, 18.466], [4.094, 8.505, 20.653], [8.618, 8.508, 16.946], [6.06, 7.809, 21.044], [4.289, 0.808, 23.008], [9.587, 5.892, 18.58], [0.783, 3.31, 20.68], [4.288, 9.843, 24.405], [0.788, 0.81, 23.009], [0.788, 4.59, 24.395], [7.838, 3.656, 20.506], [4.291, 8.588, 22.822], [6.015, 1.155, 19.304], [7.787, 4.588, 24.394], [4.181, 4.681, 18.394], [2.539, 0.493, 24.826], [2.554, 0.186, 17.494], [9.269, 6.632, 16.72], [3.706, 1.239, 13.223], [2.54, 7.178, 23.302], [9.535, 3.296, 24.768], [9.488, 2.145, 21.15], [9.775, 4.584, 20.352], [4.247, 3.669, 20.584], [0.749, 8.275, 20.731], [9.542, 8.549, 24.779], [7.99, 8.567, 20.686], [9.5, 7.287, 21.271], [2.18, 9.662, 20.311], [7.789, 6.064, 23.01], [9.538, 1.927, 23.297], [0.798, 6.969, 19.213], [9.54, 7.18, 23.303], [2.54, 5.737, 24.823], [4.19, 2.248, 19.188], [5.574, 1.045, 17.324], [6.149, 7.687, 14.219], [2.557, 2.125, 21.175], [2.54, 3.297, 24.761], [0.784, 3.336, 22.811], [9.54, 0.492, 24.83], [2.539, 1.926, 23.292], [7.788, 3.337, 22.808], [0.749, 4.744, 17.841], [9.538, 5.737, 24.823], [0.79, 6.061, 23.009], [9.791, 9.772, 20.638], [0.789, 8.587, 22.821], [9.372, 0.764, 19.37], [0.789, 9.843, 24.404], [6.039, 7.179, 23.302], [6.038, 3.295, 24.762], [2.68, 0.848, 19.418], [5.98, 4.709, 20.61], [7.874, 4.865, 18.792], [4.29, 6.062, 23.004], [2.539, 8.549, 24.775], [5.463, 4.34, 16.876], [7.427, 10.233, 19.709], [9.499, 4.365, 11.377], [0.654, 3.469, 16.312], [10.021, 3.524, 13.082], [2.065, 6.455, 13.362], [3.409, 3.211, 14.97], [3.89, 7.379, 19.044], [4.58, 10.293, 19.881], [6.63, 7.398, 11.006], [1.477, 9.394, 15.725], [6.12, 6.361, 18.988], [5.811, 10.309, 13.736], [2.974, 6.258, 16.357], [9.552, 10.093, 17.77], [4.503, 7.152, 15.262], [6.491, 7.676, 17.24], [8.545, 7.715, 18.932], [8.09, 5.854, 14.526], [9.529, 6.799, 13.358], [5.533, 9.499, 17.207], [6.837, 4.296, 15.368], [7.646, 2.583, 14.647], [3.244, 1.624, 16.236]]}, "structure_after_r2SCAN": {"cell_angstrom": [10.5, 10.5, 30.0], "elements": "Si O O O O O Si Si Si O O Si O O O O Si O Si O O Si Si O O O Si O O Si O O Si Si O Si O Si O O Si Si Si O O O O O Si O O O O O O O O O Si O O O Si O Si O Si O O O Si O Hf Hf Hf O O O O O O O O O O O O Hf Hf Hf O O Hf Hf Hf O Hf Hf O Hf Hf O O O O O Hf O O O Hf Hf O Hf O O O Hf O Hf O O O O O O O O Hf O O O O O O Hf Hf Hf O Hf O O O O Hg O Hg Hg O Hg O O O Hg Hg Hg O O O Hg O O Hg O Hg O Hg Hg", "tags": "111000101110100101011000000101000111100011001001010100101011011010010101222211222112211111121122212121211122111121112212211112222212212122211122111111111111111111111111", "positions_angstrom": [[9.402, 8.384, 13.252], [8.962, 5.367, 9.793], [4.232, 10.147, 9.558], [1.648, 9.165, 5.548], [3.771, 7.743, 5.17], [7.476, 1.032, 5.811], [3.452, 2.989, 13.319], [8.667, 5.42, 8.224], [6.706, 9.262, 13.89], [3.402, 9.702, 14.669], [6.314, 3.462, 10.883], [5.131, 8.196, 5.957], [0.588, 0.944, 12.464], [7.151, 5.95, 8.104], [3.136, 3.356, 7.113], [7.32, 9.682, 15.308], [9.757, 3.975, 6.202], [9.829, 8.839, 14.779], [4.71, 3.02, 7.085], [3.885, 2.378, 10.668], [2.042, 4.089, 9.461], [0.182, 9.459, 6.164], [2.316, 7.725, 5.866], [6.136, 0.165, 7.833], [9.752, 8.157, 5.827], [8.655, 4.036, 7.39], [6.038, 0.501, 6.274], [1.839, 9.782, 10.607], [9.465, 2.635, 5.397], [3.032, 3.776, 10.722], [4.958, 1.707, 6.147], [1.26, 6.576, 5.447], [10.224, 6.617, 6.012], [3.344, 9.231, 10.532], [4.892, 3.742, 13.046], [5.432, 2.332, 10.118], [0.36, 1.857, 14.912], [5.891, 5.716, 7.115], [1.317, 1.88, 8.415], [0.708, 3.971, 6.919], [5.854, 10.186, 9.335], [5.47, 4.554, 11.751], [0.189, 0.71, 8.574], [9.818, 6.382, 7.583], [8.652, 1.204, 13.48], [0.458, 9.828, 7.74], [9.933, 0.17, 5.448], [6.24, 0.966, 10.284], [9.016, 1.282, 6.164], [2.373, 3.605, 12.216], [6.062, 6.858, 5.941], [10.2, 0.423, 10.083], [9.345, 1.273, 7.785], [4.539, 5.926, 8.007], [3.512, 7.734, 9.848], [2.402, 7.455, 7.477], [10.379, 8.966, 12.083], [9.585, 5.311, 5.274], [0.482, 10.269, 11.348], [4.152, 4.97, 10.856], [4.741, 8.423, 7.528], [3.863, 9.331, 12.062], [10.146, 1.869, 13.438], [5.104, 2.772, 8.63], [4.07, 10.338, 13.344], [5.697, 9.625, 5.451], [1.774, 3.389, 7.984], [1.712, 7.213, 16.415], [5.662, 4.224, 6.516], [6.443, 5.752, 12.15], [3.788, 7.325, 8.283], [6.695, 8.891, 9.722], [3.994, 4.698, 23.982], [7.494, 9.95, 24.0], [5.744, 2.034, 22.885], [7.494, 0.918, 22.608], [2.227, 7.434, 20.871], [5.77, 2.323, 20.678], [5.746, 8.656, 24.369], [3.995, 3.445, 22.397], [7.498, 8.7, 22.415], [2.119, 4.707, 19.864], [7.929, 8.995, 12.854], [5.742, 5.845, 24.414], [5.741, 0.599, 24.421], [7.572, 2.314, 18.669], [0.488, 1.892, 18.842], [2.251, 6.085, 18.093], [3.802, 8.603, 20.25], [8.407, 8.599, 16.601], [5.772, 7.915, 20.634], [3.994, 0.918, 22.6], [9.308, 6.006, 18.298], [0.499, 3.434, 20.27], [3.994, 9.952, 23.997], [0.494, 0.919, 22.601], [0.494, 4.699, 23.987], [7.534, 3.754, 20.132], [3.996, 8.697, 22.413], [5.736, 1.259, 18.9], [7.493, 4.698, 23.985], [3.892, 4.756, 18.045], [2.244, 0.602, 24.418], [2.278, 0.198, 17.197], [8.99, 6.673, 16.405], [3.55, 1.371, 13.161], [2.246, 7.288, 22.894], [9.241, 3.406, 24.36], [9.204, 2.246, 20.744], [9.469, 4.696, 20.026], [3.961, 3.776, 20.188], [0.467, 8.397, 20.337], [9.247, 8.658, 24.37], [7.703, 8.697, 20.3], [9.219, 7.392, 20.852], [1.923, 9.782, 20.01], [7.495, 6.173, 22.602], [9.243, 2.036, 22.889], [0.54, 7.123, 18.79], [9.246, 7.289, 22.895], [2.246, 5.846, 24.415], [3.902, 2.334, 18.796], [5.344, 1.208, 16.9], [5.938, 7.823, 13.907], [2.257, 2.237, 20.776], [2.245, 3.406, 24.353], [0.49, 3.446, 22.403], [9.245, 0.601, 24.422], [2.244, 2.035, 22.883], [7.494, 3.446, 22.4], [0.46, 4.792, 17.602], [9.244, 5.846, 24.415], [0.496, 6.171, 22.601], [9.5, 9.891, 20.261], [0.494, 8.696, 22.413], [9.089, 0.881, 18.997], [0.494, 9.953, 23.996], [5.745, 7.288, 22.893], [5.743, 3.404, 24.354], [2.402, 0.945, 19.09], [5.682, 4.815, 20.22], [7.581, 4.988, 18.453], [3.996, 6.171, 22.596], [2.244, 8.658, 24.367], [5.262, 4.355, 16.615], [7.152, 10.347, 19.304], [9.49, 4.337, 11.363], [0.367, 3.417, 16.169], [10.02, 3.448, 13.039], [1.931, 6.642, 13.024], [3.105, 3.373, 14.849], [3.606, 7.502, 18.617], [4.311, 10.385, 19.472], [6.583, 7.375, 10.977], [1.233, 9.512, 15.592], [5.841, 6.496, 18.584], [5.696, 10.461, 13.456], [2.743, 6.27, 15.984], [9.338, 10.182, 17.421], [4.289, 7.213, 14.932], [6.255, 7.83, 16.865], [8.277, 7.838, 18.565], [7.981, 5.774, 14.397], [9.317, 6.766, 13.133], [5.29, 9.646, 16.776], [6.793, 4.211, 15.282], [7.474, 2.489, 14.453], [3.012, 1.712, 16.029]]}, "run_times": ["melt and quench of 2 cells with the learned potential PET-MAD, 64 runs (168 atoms): 2,185 to 7,542 s each on 4 vCPUs (AMD EPYC, Intel Xeon).", "r²SCAN relaxation, 117 runs (168 atoms): 182 to 1,627 s each on 16 vCPUs (AMD EPYC, Intel Xeon).", "HSE06 single point, 3 runs (168 atoms): 560 to 1,955 s each on 16 vCPUs (AMD EPYC, Intel Xeon)."]}